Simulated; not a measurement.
{"material": "amorphous La₀.₆Tm₀.₄O₁.₅ on 4H-SiC", "family": "amorphous insulators on GaN and silicon carbide", "design": {"channel": "4H-SiC", "host": "La", "guest": "Tm", "share": 0.4, "nitrogen": 0}, "what": "one periodic stack of amorphous La₀.₆Tm₀.₄O₁.₅ and 4H-SiC(0001), with two interfaces", "formula": "La20Tm14C120H24O63Si120", "method": "Quenched from the melt with the learned potential PET-MAD, and partly relaxed in r²SCAN (our DFT code) with the channel's inner planes held. The barriers use this stack's line-up, HSE06 edges for the channel, and dielectric-dependent PBE0 edges for the vibrating glass. The channel is two mirrored halves, whose backs are capped with hydrogen and face each other across a gap.", "check_against_measurements": {"summary": "Barriers for holes were compared with 18 photoemission values from three groups, mostly of simple oxides on GaN. A change of insulator within one group's values was 0.63 eV off, against 1.03 eV for predicting no change, but among the metal oxides alone it was hardly better than predicting no change. Barriers for electrons failed the same check (1.6 eV off, no better than no change), and oxynitrides, the interface's own dipole and the other properties are unchecked.", "properties": {"barrier for holes": {"bar": "missed, with an error in a change of 0.63 eV, where 0.5 was allowed and predicting no change gives 1.03", "least_change_taken_as_resolved": "0.65 eV"}}, "failed": {"barrier for electrons": "an error in a change of 1.63 eV, against a bar of 0.50 and 1.60 for predicting no change"}}, "known_limit": "Against 12 measured cases on GaN and SiC, ten of this method's conduction edges were within about 0.8 eV, as often high as low. MgO's was about 3 eV too low, and that of an oxide of Al and Ti 1.5 eV too high. So a change in the barrier for electrons between insulators was no better than predicting none. Where our DFT code holds a lanthanide's 4f shell in the core, it uses pslibrary's PAW files with an added f projector. That projector was set by agreement with VASP, so a repeat in VASP isn't wholly independent.", "caveats": ["The learned potential treated Tm as Lu. DFT has Tm with its 4f shell in the core, so the edges leave out any 4f levels.", "By our own rule, a cell is partly crystallised if its cations' strongest Bragg peak is over half a perfect crystal's. Glassy ones have 0.15 to 0.4 of it, and some lie between.", "The hybrid's gaps of these glasses can miss those of real films by about 2 eV either way. Silica's is 9.9 eV against a measured 8.9 (Afanas'ev and Stesmans, 2000), and MgO's barriers on GaN are 2.3 eV for holes and 0.1 for electrons, against a measured 1.2 and 2.8 (Supardan and colleagues, 2019)."], "quench_ps": 13.8, "partly_crystallised": false, "strongest_bragg_peak_of_the_cations": 0.436, "barriers_ev": {"electrons": 0.634, "holes": 1.609}, "r2scan_gap_at_one_k_point_ev": 1.758, "largest_force_left_ev_angstrom": 0.077, "structure_from_learned_potential": {"lattice_angstrom": [[9.228, 5.328, 0.0], [-9.228, 5.328, 0.0], [0.0, 0.0, 45.633]], "sites_fractional": [["Si", 0.997, 0.5008, 0.6015], ["Si", 0.164, 0.8339, 0.6019], ["Si", 0.0012, 0.0027, 0.6018], ["Si", 0.1684, 0.3366, 0.6019], ["Si", 0.3309, 0.6679, 0.6], ["Si", 0.3337, 0.1686, 0.6008], ["Si", 0.5014, 0.5042, 0.6012], ["Si", 0.676, 0.8351, 0.6009], ["Si", 0.5024, 0.0002, 0.6013], ["Si", 0.663, 0.337, 0.599], ["Si", 0.8335, 0.6667, 0.5976], ["Si", 0.8341, 0.1694, 0.6025], ["C", 0.1639, 0.6678, 0.587], ["C", 0.3338, 0.0, 0.5875], ["C", 0.1668, 0.1688, 0.5874], ["C", 0.3332, 0.5018, 0.5869], ["C", 0.504, 0.8334, 0.5876], ["C", 0.4967, 0.3358, 0.586], ["C", 0.6673, 0.6671, 0.5859], ["C", 0.8361, 0.0042, 0.5871], ["C", 0.6674, 0.1687, 0.5873], ["C", 0.8336, 0.5006, 0.5857], ["C", 0.0005, 0.8367, 0.5868], ["C", 0.0007, 0.3352, 0.5877], ["Si", 0.1659, 0.6668, 0.5457], ["Si", 0.3334, 0.9999, 0.546], ["Si", 0.1664, 0.1671, 0.5459], ["Si", 0.333, 0.4999, 0.5457], ["Si", 0.5009, 0.8334, 0.5458], ["Si", 0.4988, 0.3336, 0.5452], ["Si", 0.6667, 0.6665, 0.545], ["Si", 0.8339, 0.0011, 0.5458], ["Si", 0.6668, 0.1666, 0.5458], ["Si", 0.8337, 0.5003, 0.5449], ["Si", 0.0, 0.8339, 0.5454], ["Si", 0.0002, 0.3335, 0.5461], ["C", 0.1667, 0.5, 0.5317], ["C", 0.3333, 0.8333, 0.5317], ["C", 0.1667, 1.0, 0.5317], ["C", 0.3333, 0.3333, 0.5317], ["C", 0.5, 0.6667, 0.5317], ["C", 0.5, 0.1667, 0.5317], ["C", 0.6667, 0.5, 0.5317], ["C", 0.8333, 0.8333, 0.5317], ["C", 0.6667, 1.0, 0.5317], ["C", 0.8333, 0.3333, 0.5317], ["C", 0.0, 0.6667, 0.5317], ["C", 0.0, 0.1667, 0.5317], ["Si", 0.1667, 0.5, 0.4902], ["Si", 0.3333, 0.8333, 0.4902], ["Si", 0.1667, 1.0, 0.4902], ["Si", 0.3333, 0.3333, 0.4902], ["Si", 0.5, 0.6667, 0.4902], ["Si", 0.5, 0.1667, 0.4902], ["Si", 0.6667, 0.5, 0.4902], ["Si", 0.8333, 0.8333, 0.4902], ["Si", 0.6667, 1.0, 0.4902], ["Si", 0.8333, 0.3333, 0.4902], ["Si", 0.0, 0.6667, 0.4902], ["Si", 0.0, 0.1667, 0.4902], ["C", 0.1667, 0.6667, 0.4764], ["C", 0.3333, 0.0, 0.4764], ["C", 0.1667, 0.1667, 0.4764], ["C", 0.3333, 0.5, 0.4764], ["C", 0.5, 0.8333, 0.4764], ["C", 0.5, 0.3333, 0.4764], ["C", 0.6667, 0.6667, 0.4764], ["C", 0.8333, 0.0, 0.4764], ["C", 0.6667, 0.1667, 0.4764], ["C", 0.8333, 0.5, 0.4764], ["C", 0.0, 0.8333, 0.4764], ["C", 0.0, 0.3333, 0.4764], ["Si", 0.1667, 0.6667, 0.435], ["Si", 0.3333, 0.0, 0.435], ["Si", 0.1667, 0.1667, 0.435], ["Si", 0.3333, 0.5, 0.435], ["Si", 0.5, 0.8333, 0.435], ["Si", 0.5, 0.3333, 0.435], ["Si", 0.6667, 0.6667, 0.435], ["Si", 0.8333, 0.0, 0.435], ["Si", 0.6667, 0.1667, 0.435], ["Si", 0.8333, 0.5, 0.435], ["Si", 0.0, 0.8333, 0.435], ["Si", 0.0, 0.3333, 0.435], ["C", 1.0, 0.5, 0.4213], ["C", 0.1667, 0.8333, 0.4213], ["C", 0.0, 0.0, 0.4213], ["C", 0.1667, 0.3333, 0.4213], ["C", 0.3333, 0.6667, 0.4213], ["C", 0.3333, 0.1667, 0.4213], ["C", 0.5, 0.5, 0.4213], ["C", 0.6667, 0.8333, 0.4213], ["C", 0.5, 1.0, 0.4213], ["C", 0.6667, 0.3333, 0.4213], ["C", 0.8333, 0.6667, 0.4213], ["C", 0.8333, 0.1667, 0.4213], ["Si", 1.0, 0.5, 0.3798], ["Si", 0.1667, 0.8333, 0.3798], ["Si", 0.0, 0.0, 0.3798], ["Si", 0.1667, 0.3333, 0.3798], ["Si", 0.3333, 0.6667, 0.3798], ["Si", 0.3333, 0.1667, 0.3798], ["Si", 0.5, 0.5, 0.3798], ["Si", 0.6667, 0.8333, 0.3798], ["Si", 0.5, 1.0, 0.3798], ["Si", 0.6667, 0.3333, 0.3798], ["Si", 0.8333, 0.6667, 0.3798], ["Si", 0.8333, 0.1667, 0.3798], ["C", 0.1667, 0.6667, 0.366], ["C", 0.3333, 0.0, 0.366], ["C", 0.1667, 0.1667, 0.366], ["C", 0.3333, 0.5, 0.366], ["C", 0.5, 0.8333, 0.366], ["C", 0.5, 0.3333, 0.366], ["C", 0.6667, 0.6667, 0.366], ["C", 0.8333, 0.0, 0.366], ["C", 0.6667, 0.1667, 0.366], ["C", 0.8333, 0.5, 0.366], ["C", 0.0, 0.8333, 0.366], ["C", 0.0, 0.3333, 0.366], ["H", 0.1667, 0.6667, 0.3426], ["H", 0.3333, 0.0, 0.3426], ["H", 0.1667, 0.1667, 0.3426], ["H", 0.3333, 0.5, 0.3426], ["H", 0.5, 0.8333, 0.3426], ["H", 0.5, 0.3333, 0.3426], ["H", 0.6667, 0.6667, 0.3426], ["H", 0.8333, 0.0, 0.3426], ["H", 0.6667, 0.1667, 0.3426], ["H", 0.8333, 0.5, 0.3426], ["H", 0.0, 0.8333, 0.3426], ["H", 0.0, 0.3333, 0.3426], ["Si", 0.0057, 0.5048, 0.9982], ["Si", 0.1726, 0.8346, 0.9993], ["Si", 0.0025, 0.9995, 0.9984], ["Si", 0.168, 0.3344, 0.998], ["Si", 0.3402, 0.6686, 0.0003], ["Si", 0.3334, 0.1643, 0.0002], ["Si", 0.4977, 0.4946, 0.9994], ["Si", 0.6705, 0.8379, 0.9986], ["Si", 0.5041, 0.0009, 0.0044], ["Si", 0.6627, 0.3288, 0.9992], ["Si", 0.8322, 0.6672, 0.9996], ["Si", 0.8359, 0.1716, 0.9997], ["C", 0.1709, 0.6685, 0.0135], ["C", 0.3346, 0.9999, 0.0147], ["C", 0.167, 0.167, 0.013], ["C", 0.3338, 0.4984, 0.0136], ["C", 0.5048, 0.8342, 0.0147], ["C", 0.4994, 0.3311, 0.0141], ["C", 0.6649, 0.6665, 0.013], ["C", 0.8369, 0.0028, 0.0129], ["C", 0.67, 0.1688, 0.0149], ["C", 0.8338, 0.4991, 0.0122], ["C", 0.0028, 0.833, 0.0131], ["C", 0.0035, 0.3373, 0.013], ["Si", 0.1669, 0.6667, 0.0548], ["Si", 0.3335, 0.9999, 0.0557], ["Si", 0.1664, 0.1669, 0.0546], ["Si", 0.3331, 0.4992, 0.0548], ["Si", 0.5011, 0.8335, 0.0557], ["Si", 0.4999, 0.3331, 0.0551], ["Si", 0.6661, 0.6666, 0.0546], ["Si", 0.8342, 0.0005, 0.0545], ["Si", 0.6672, 0.167, 0.0557], ["Si", 0.8335, 0.4997, 0.0543], ["Si", 0.0005, 0.8334, 0.0546], ["Si", 0.001, 0.3343, 0.0545], ["C", 0.1667, 0.5, 0.0689], ["C", 0.3333, 0.8333, 0.0689], ["C", 0.1667, 1.0, 0.0689], ["C", 0.3333, 0.3333, 0.0689], ["C", 0.5, 0.6667, 0.0689], ["C", 0.5, 0.1667, 0.0689], ["C", 0.6667, 0.5, 0.0689], ["C", 0.8333, 0.8333, 0.0689], ["C", 0.6667, 1.0, 0.0689], ["C", 0.8333, 0.3333, 0.0689], ["C", 0.0, 0.6667, 0.0689], ["C", 0.0, 0.1667, 0.0689], ["Si", 0.1667, 0.5, 0.1104], ["Si", 0.3333, 0.8333, 0.1104], ["Si", 0.1667, 1.0, 0.1104], ["Si", 0.3333, 0.3333, 0.1104], ["Si", 0.5, 0.6667, 0.1104], ["Si", 0.5, 0.1667, 0.1104], ["Si", 0.6667, 0.5, 0.1104], ["Si", 0.8333, 0.8333, 0.1104], ["Si", 0.6667, 1.0, 0.1104], ["Si", 0.8333, 0.3333, 0.1104], ["Si", 0.0, 0.6667, 0.1104], ["Si", 0.0, 0.1667, 0.1104], ["C", 0.1667, 0.6667, 0.1242], ["C", 0.3333, 0.0, 0.1242], ["C", 0.1667, 0.1667, 0.1242], ["C", 0.3333, 0.5, 0.1242], ["C", 0.5, 0.8333, 0.1242], ["C", 0.5, 0.3333, 0.1242], ["C", 0.6667, 0.6667, 0.1242], ["C", 0.8333, 0.0, 0.1242], ["C", 0.6667, 0.1667, 0.1242], ["C", 0.8333, 0.5, 0.1242], ["C", 0.0, 0.8333, 0.1242], ["C", 0.0, 0.3333, 0.1242], ["Si", 0.1667, 0.6667, 0.1655], ["Si", 0.3333, 0.0, 0.1655], ["Si", 0.1667, 0.1667, 0.1655], ["Si", 0.3333, 0.5, 0.1655], ["Si", 0.5, 0.8333, 0.1655], ["Si", 0.5, 0.3333, 0.1655], ["Si", 0.6667, 0.6667, 0.1655], ["Si", 0.8333, 0.0, 0.1655], ["Si", 0.6667, 0.1667, 0.1655], ["Si", 0.8333, 0.5, 0.1655], ["Si", 0.0, 0.8333, 0.1655], ["Si", 0.0, 0.3333, 0.1655], ["C", 1.0, 0.5, 0.1792], ["C", 0.1667, 0.8333, 0.1792], ["C", 0.0, 0.0, 0.1792], ["C", 0.1667, 0.3333, 0.1792], ["C", 0.3333, 0.6667, 0.1792], ["C", 0.3333, 0.1667, 0.1792], ["C", 0.5, 0.5, 0.1792], ["C", 0.6667, 0.8333, 0.1792], ["C", 0.5, 1.0, 0.1792], ["C", 0.6667, 0.3333, 0.1792], ["C", 0.8333, 0.6667, 0.1792], ["C", 0.8333, 0.1667, 0.1792], ["Si", 1.0, 0.5, 0.2207], ["Si", 0.1667, 0.8333, 0.2207], ["Si", 0.0, 0.0, 0.2207], ["Si", 0.1667, 0.3333, 0.2207], ["Si", 0.3333, 0.6667, 0.2207], ["Si", 0.3333, 0.1667, 0.2207], ["Si", 0.5, 0.5, 0.2207], ["Si", 0.6667, 0.8333, 0.2207], ["Si", 0.5, 1.0, 0.2207], ["Si", 0.6667, 0.3333, 0.2207], ["Si", 0.8333, 0.6667, 0.2207], ["Si", 0.8333, 0.1667, 0.2207], ["C", 0.1667, 0.6667, 0.2345], ["C", 0.3333, 0.0, 0.2345], ["C", 0.1667, 0.1667, 0.2345], ["C", 0.3333, 0.5, 0.2345], ["C", 0.5, 0.8333, 0.2345], ["C", 0.5, 0.3333, 0.2345], ["C", 0.6667, 0.6667, 0.2345], ["C", 0.8333, 0.0, 0.2345], ["C", 0.6667, 0.1667, 0.2345], ["C", 0.8333, 0.5, 0.2345], ["C", 0.0, 0.8333, 0.2345], ["C", 0.0, 0.3333, 0.2345], ["H", 0.1667, 0.6667, 0.258], ["H", 0.3333, 0.0, 0.258], ["H", 0.1667, 0.1667, 0.258], ["H", 0.3333, 0.5, 0.258], ["H", 0.5, 0.8333, 0.258], ["H", 0.5, 0.3333, 0.258], ["H", 0.6667, 0.6667, 0.258], ["H", 0.8333, 0.0, 0.258], ["H", 0.6667, 0.1667, 0.258], ["H", 0.8333, 0.5, 0.258], ["H", 0.0, 0.8333, 0.258], ["H", 0.0, 0.3333, 0.258], ["La", 0.9924, 0.535, 0.7329], ["O", 0.8319, 0.1856, 0.9646], ["O", 0.3463, 0.5255, 0.6878], ["O", 0.32, 0.6677, 0.6355], ["O", 0.3593, 0.496, 0.797], ["O", 0.1976, 0.2134, 0.694], ["O", 0.9586, 0.7313, 0.7493], ["Tm", 0.1832, 0.3834, 0.8744], ["O", 0.0028, 0.9935, 0.9626], ["O", 0.0205, 0.8422, 0.8528], ["La", 0.8191, 0.38, 0.9284], ["Tm", 0.0864, 0.066, 0.8568], ["La", 0.7005, 0.9191, 0.7323], ["O", 0.899, 0.0199, 0.7598], ["O", 0.7647, 0.1875, 0.8095], ["O", 0.4957, 0.9229, 0.7007], ["O", 0.1906, 0.8465, 0.9636], ["Tm", 0.0945, 0.0824, 0.731], ["O", 0.5034, 0.4083, 0.7488], ["La", 0.3261, 0.2586, 0.7952], ["O", 0.5456, 0.0402, 0.8531], ["Tm", 0.0068, 0.1653, 0.6674], ["O", 0.3277, 0.7898, 0.9105], ["O", 0.2729, 0.0511, 0.7431], ["O", 0.7565, 0.6057, 0.8078], ["La", 0.7665, 0.3259, 0.6705], ["La", 0.7986, 0.645, 0.8619], ["O", 0.2328, 0.6158, 0.7561], ["La", 0.5133, 0.7565, 0.6681], ["O", 0.4893, 0.4764, 0.9637], ["La", 0.9736, 0.1893, 0.794], ["Tm", 0.723, 0.5992, 0.738], ["O", 0.7285, 0.1492, 0.9038], ["O", 0.1729, 0.3406, 0.6382], ["O", 0.3305, 0.1486, 0.9648], ["O", 0.6724, 0.8464, 0.963], ["O", 0.837, 0.8625, 0.9073], ["Tm", 0.5738, 0.6583, 0.8061], ["O", 0.659, 0.3542, 0.6336], ["La", 0.5348, 0.2183, 0.7379], ["O", 0.0919, 0.0587, 0.8086], ["O", 0.5191, 0.2238, 0.8049], ["La", 0.0014, 0.8104, 0.9303], ["O", 0.7459, 0.3794, 0.8535], ["La", 0.3462, 0.4919, 0.7386], ["Tm", 0.214, 0.5692, 0.9321], ["O", 0.8216, 0.5489, 0.6977], ["O", 0.7618, 0.4052, 0.7549], ["O", 0.4262, 0.1848, 0.9096], ["Tm", 0.1573, 0.5331, 0.6679], ["O", 0.3353, 0.172, 0.6365], ["O", 0.6153, 0.7093, 0.7597], ["O", 0.7006, 0.8279, 0.6362], ["O", 0.3524, 0.4959, 0.9086], ["Tm", 0.7723, 0.4057, 0.8028], ["O", 0.2742, 0.8524, 0.7953], ["O", 0.506, 0.518, 0.6365], ["O", 0.6466, 0.3056, 0.9642], ["O", 0.1771, 0.7, 0.698], ["O", 0.007, 0.5434, 0.7996], ["O", 0.1346, 0.1722, 0.9014], ["O", 0.9872, 0.3536, 0.6931], ["La", 0.3415, 0.9912, 0.6683], ["O", 0.5049, 0.9925, 0.637], ["O", 0.0201, 0.5186, 0.9622], ["O", 0.673, 0.7102, 0.7009], ["O", 0.9149, 0.9835, 0.6978], ["La", 0.6259, 0.662, 0.9312], ["O", 0.1714, 0.3361, 0.962], ["Tm", 0.7832, 0.1993, 0.8585], ["La", 0.4929, 0.2279, 0.8627], ["O", 0.9846, 0.4963, 0.6372], ["O", 0.2499, 0.5793, 0.8504], ["La", 0.0313, 0.8044, 0.798], ["La", 0.3148, 0.8506, 0.74], ["Tm", 0.2444, 0.6319, 0.8044], ["O", 0.4876, 0.798, 0.8147], ["O", 0.0005, 0.0011, 0.6375], ["La", 0.4548, 0.776, 0.8676], ["O", 0.5554, 0.0123, 0.7585], ["O", 0.1546, 0.836, 0.6373], ["O", 0.3605, 0.6792, 0.9655], ["O", 0.5037, 0.2405, 0.6888], ["La", 0.4294, 0.0073, 0.938], ["Tm", 0.3859, 0.3462, 0.6676], ["La", 0.8633, 0.7684, 0.6688], ["O", 0.8263, 0.6733, 0.9639], ["La", 0.9052, 0.0951, 0.9269], ["O", 0.2966, 0.2544, 0.8483], ["Tm", 0.3136, 0.2896, 0.9333], ["Tm", 0.5228, 0.0137, 0.8046], ["O", 0.8031, 0.5821, 0.9098], ["O", 0.9829, 0.1952, 0.8502], ["O", 0.1658, 0.2704, 0.7581], ["O", 0.0379, 0.4028, 0.9038], ["O", 0.8391, 0.1737, 0.6383], ["O", 0.6019, 0.6739, 0.8555]]}, "structure_after_r2scan": {"lattice_angstrom": [[9.228, 5.328, 0.0], [-9.228, 5.328, 0.0], [0.0, 0.0, 45.633]], "sites_fractional": [["Si", 0.9966, 0.4984, 0.6012], ["Si", 0.1628, 0.8303, 0.6018], ["Si", 0.9986, 0.0013, 0.602], ["Si", 0.1658, 0.3334, 0.602], ["Si", 0.3284, 0.6654, 0.6003], ["Si", 0.3313, 0.1654, 0.6007], ["Si", 0.4968, 0.4998, 0.6013], ["Si", 0.6745, 0.8337, 0.6012], ["Si", 0.5014, 0.9989, 0.6014], ["Si", 0.6603, 0.336, 0.5991], ["Si", 0.8316, 0.6645, 0.5913], ["Si", 0.8319, 0.1678, 0.6023], ["C", 0.1625, 0.6656, 0.5868], ["C", 0.3319, 0.9975, 0.5876], ["C", 0.1647, 0.166, 0.5874], ["C", 0.3309, 0.4997, 0.5871], ["C", 0.5024, 0.8314, 0.588], ["C", 0.4946, 0.3334, 0.586], ["C", 0.6645, 0.6644, 0.586], ["C", 0.8338, 0.0022, 0.5873], ["C", 0.6658, 0.1684, 0.5876], ["C", 0.8324, 0.4984, 0.5855], ["C", 0.9984, 0.8343, 0.587], ["C", 0.999, 0.3331, 0.5876], ["Si", 0.1662, 0.6663, 0.5457], ["Si", 0.3334, 0.9993, 0.5461], ["Si", 0.166, 0.167, 0.546], ["Si", 0.3322, 0.499, 0.5458], ["Si", 0.5008, 0.8333, 0.5461], ["Si", 0.498, 0.3327, 0.5453], ["Si", 0.6652, 0.6659, 0.5444], ["Si", 0.8336, 0.0013, 0.5459], ["Si", 0.6662, 0.1664, 0.546], ["Si", 0.8336, 0.4991, 0.5441], ["Si", 0.0006, 0.8344, 0.5447], ["Si", 0.0004, 0.3332, 0.5461], ["C", 0.1667, 0.5, 0.5317], ["C", 0.3333, 0.8333, 0.5317], ["C", 0.1667, 1.0, 0.5317], ["C", 0.3333, 0.3333, 0.5317], ["C", 0.5, 0.6667, 0.5317], ["C", 0.5, 0.1667, 0.5317], ["C", 0.6667, 0.5, 0.5317], ["C", 0.8333, 0.8333, 0.5317], ["C", 0.6667, 1.0, 0.5317], ["C", 0.8333, 0.3333, 0.5317], ["C", 0.0, 0.6667, 0.5317], ["C", 0.0, 0.1667, 0.5317], ["Si", 0.1667, 0.5, 0.4902], ["Si", 0.3333, 0.8333, 0.4902], ["Si", 0.1667, 1.0, 0.4902], ["Si", 0.3333, 0.3333, 0.4902], ["Si", 0.5, 0.6667, 0.4902], ["Si", 0.5, 0.1667, 0.4902], ["Si", 0.6667, 0.5, 0.4902], ["Si", 0.8333, 0.8333, 0.4902], ["Si", 0.6667, 1.0, 0.4902], ["Si", 0.8333, 0.3333, 0.4902], ["Si", 0.0, 0.6667, 0.4902], ["Si", 0.0, 0.1667, 0.4902], ["C", 0.1667, 0.6667, 0.4764], ["C", 0.3333, 0.0, 0.4764], ["C", 0.1667, 0.1667, 0.4764], ["C", 0.3333, 0.5, 0.4764], ["C", 0.5, 0.8333, 0.4764], ["C", 0.5, 0.3333, 0.4764], ["C", 0.6667, 0.6667, 0.4764], ["C", 0.8333, 0.0, 0.4764], ["C", 0.6667, 0.1667, 0.4764], ["C", 0.8333, 0.5, 0.4764], ["C", 0.0, 0.8333, 0.4764], ["C", 0.0, 0.3333, 0.4764], ["Si", 0.1667, 0.6667, 0.435], ["Si", 0.3333, 0.0, 0.435], ["Si", 0.1667, 0.1667, 0.435], ["Si", 0.3333, 0.5, 0.435], ["Si", 0.5, 0.8333, 0.435], ["Si", 0.5, 0.3333, 0.435], ["Si", 0.6667, 0.6667, 0.435], ["Si", 0.8333, 0.0, 0.435], ["Si", 0.6667, 0.1667, 0.435], ["Si", 0.8333, 0.5, 0.435], ["Si", 0.0, 0.8333, 0.435], ["Si", 0.0, 0.3333, 0.435], ["C", 1.0, 0.5, 0.4213], ["C", 0.1667, 0.8333, 0.4213], ["C", 0.0, 0.0, 0.4213], ["C", 0.1667, 0.3333, 0.4213], ["C", 0.3333, 0.6667, 0.4213], ["C", 0.3333, 0.1667, 0.4213], ["C", 0.5, 0.5, 0.4213], ["C", 0.6667, 0.8333, 0.4213], ["C", 0.5, 1.0, 0.4213], ["C", 0.6667, 0.3333, 0.4213], ["C", 0.8333, 0.6667, 0.4213], ["C", 0.8333, 0.1667, 0.4213], ["Si", 1.0, 0.5, 0.3798], ["Si", 0.1667, 0.8333, 0.3798], ["Si", 0.0, 0.0, 0.3798], ["Si", 0.1667, 0.3333, 0.3798], ["Si", 0.3333, 0.6667, 0.3798], ["Si", 0.3333, 0.1667, 0.3798], ["Si", 0.5, 0.5, 0.3798], ["Si", 0.6667, 0.8333, 0.3798], ["Si", 0.5, 1.0, 0.3798], ["Si", 0.6667, 0.3333, 0.3798], ["Si", 0.8333, 0.6667, 0.3798], ["Si", 0.8333, 0.1667, 0.3798], ["C", 0.1667, 0.6667, 0.366], ["C", 0.3333, 0.0, 0.366], ["C", 0.1667, 0.1667, 0.366], ["C", 0.3333, 0.5, 0.366], ["C", 0.5, 0.8333, 0.366], ["C", 0.5, 0.3333, 0.366], ["C", 0.6667, 0.6667, 0.366], ["C", 0.8333, 0.0, 0.366], ["C", 0.6667, 0.1667, 0.366], ["C", 0.8333, 0.5, 0.366], ["C", 0.0, 0.8333, 0.366], ["C", 0.0, 0.3333, 0.366], ["H", 0.1667, 0.6667, 0.3426], ["H", 0.3333, 0.0, 0.3426], ["H", 0.1667, 0.1667, 0.3426], ["H", 0.3333, 0.5, 0.3426], ["H", 0.5, 0.8333, 0.3426], ["H", 0.5, 0.3333, 0.3426], ["H", 0.6667, 0.6667, 0.3426], ["H", 0.8333, 0.0, 0.3426], ["H", 0.6667, 0.1667, 0.3426], ["H", 0.8333, 0.5, 0.3426], ["H", 0.0, 0.8333, 0.3426], ["H", 0.0, 0.3333, 0.3426], ["Si", 0.0035, 0.5031, 0.9985], ["Si", 0.171, 0.8322, 0.9994], ["Si", 0.003, 0.9994, 0.9985], ["Si", 0.1678, 0.3343, 0.9984], ["Si", 0.3375, 0.6667, 0.0005], ["Si", 0.3342, 0.1657, 0.0003], ["Si", 0.4975, 0.495, 0.9993], ["Si", 0.6717, 0.8377, 0.9983], ["Si", 0.5033, 0.0004, 0.0102], ["Si", 0.6614, 0.3289, 0.9994], ["Si", 0.832, 0.6669, 0.9996], ["Si", 0.8366, 0.1702, 0.9999], ["C", 0.1695, 0.667, 0.0136], ["C", 0.3347, 0.9994, 0.0146], ["C", 0.1674, 0.1668, 0.013], ["C", 0.334, 0.4987, 0.0137], ["C", 0.5043, 0.8338, 0.0143], ["C", 0.4994, 0.3317, 0.0142], ["C", 0.6648, 0.6667, 0.0128], ["C", 0.8369, 0.002, 0.0129], ["C", 0.6696, 0.168, 0.0149], ["C", 0.8326, 0.4984, 0.0123], ["C", 0.0027, 0.8327, 0.013], ["C", 0.0027, 0.3363, 0.0132], ["Si", 0.1661, 0.6657, 0.0548], ["Si", 0.3326, 0.9998, 0.0563], ["Si", 0.1665, 0.1673, 0.0545], ["Si", 0.3327, 0.4988, 0.0548], ["Si", 0.501, 0.8325, 0.0562], ["Si", 0.4998, 0.3338, 0.0551], ["Si", 0.6663, 0.6667, 0.0544], ["Si", 0.8347, 0.0002, 0.0545], ["Si", 0.668, 0.1678, 0.0564], ["Si", 0.8331, 0.4998, 0.0543], ["Si", 0.0002, 0.8328, 0.0545], ["Si", 0.0013, 0.3341, 0.0545], ["C", 0.1667, 0.5, 0.0689], ["C", 0.3333, 0.8333, 0.0689], ["C", 0.1667, 1.0, 0.0689], ["C", 0.3333, 0.3333, 0.0689], ["C", 0.5, 0.6667, 0.0689], ["C", 0.5, 0.1667, 0.0689], ["C", 0.6667, 0.5, 0.0689], ["C", 0.8333, 0.8333, 0.0689], ["C", 0.6667, 1.0, 0.0689], ["C", 0.8333, 0.3333, 0.0689], ["C", 0.0, 0.6667, 0.0689], ["C", 0.0, 0.1667, 0.0689], ["Si", 0.1667, 0.5, 0.1104], ["Si", 0.3333, 0.8333, 0.1104], ["Si", 0.1667, 1.0, 0.1104], ["Si", 0.3333, 0.3333, 0.1104], ["Si", 0.5, 0.6667, 0.1104], ["Si", 0.5, 0.1667, 0.1104], ["Si", 0.6667, 0.5, 0.1104], ["Si", 0.8333, 0.8333, 0.1104], ["Si", 0.6667, 1.0, 0.1104], ["Si", 0.8333, 0.3333, 0.1104], ["Si", 0.0, 0.6667, 0.1104], ["Si", 0.0, 0.1667, 0.1104], ["C", 0.1667, 0.6667, 0.1242], ["C", 0.3333, 0.0, 0.1242], ["C", 0.1667, 0.1667, 0.1242], ["C", 0.3333, 0.5, 0.1242], ["C", 0.5, 0.8333, 0.1242], ["C", 0.5, 0.3333, 0.1242], ["C", 0.6667, 0.6667, 0.1242], ["C", 0.8333, 0.0, 0.1242], ["C", 0.6667, 0.1667, 0.1242], ["C", 0.8333, 0.5, 0.1242], ["C", 0.0, 0.8333, 0.1242], ["C", 0.0, 0.3333, 0.1242], ["Si", 0.1667, 0.6667, 0.1655], ["Si", 0.3333, 0.0, 0.1655], ["Si", 0.1667, 0.1667, 0.1655], ["Si", 0.3333, 0.5, 0.1655], ["Si", 0.5, 0.8333, 0.1655], ["Si", 0.5, 0.3333, 0.1655], ["Si", 0.6667, 0.6667, 0.1655], ["Si", 0.8333, 0.0, 0.1655], ["Si", 0.6667, 0.1667, 0.1655], ["Si", 0.8333, 0.5, 0.1655], ["Si", 0.0, 0.8333, 0.1655], ["Si", 0.0, 0.3333, 0.1655], ["C", 1.0, 0.5, 0.1792], ["C", 0.1667, 0.8333, 0.1792], ["C", 0.0, 0.0, 0.1792], ["C", 0.1667, 0.3333, 0.1792], ["C", 0.3333, 0.6667, 0.1792], ["C", 0.3333, 0.1667, 0.1792], ["C", 0.5, 0.5, 0.1792], ["C", 0.6667, 0.8333, 0.1792], ["C", 0.5, 1.0, 0.1792], ["C", 0.6667, 0.3333, 0.1792], ["C", 0.8333, 0.6667, 0.1792], ["C", 0.8333, 0.1667, 0.1792], ["Si", 1.0, 0.5, 0.2207], ["Si", 0.1667, 0.8333, 0.2207], ["Si", 0.0, 0.0, 0.2207], ["Si", 0.1667, 0.3333, 0.2207], ["Si", 0.3333, 0.6667, 0.2207], ["Si", 0.3333, 0.1667, 0.2207], ["Si", 0.5, 0.5, 0.2207], ["Si", 0.6667, 0.8333, 0.2207], ["Si", 0.5, 1.0, 0.2207], ["Si", 0.6667, 0.3333, 0.2207], ["Si", 0.8333, 0.6667, 0.2207], ["Si", 0.8333, 0.1667, 0.2207], ["C", 0.1667, 0.6667, 0.2345], ["C", 0.3333, 0.0, 0.2345], ["C", 0.1667, 0.1667, 0.2345], ["C", 0.3333, 0.5, 0.2345], ["C", 0.5, 0.8333, 0.2345], ["C", 0.5, 0.3333, 0.2345], ["C", 0.6667, 0.6667, 0.2345], ["C", 0.8333, 0.0, 0.2345], ["C", 0.6667, 0.1667, 0.2345], ["C", 0.8333, 0.5, 0.2345], ["C", 0.0, 0.8333, 0.2345], ["C", 0.0, 0.3333, 0.2345], ["H", 0.1667, 0.6667, 0.258], ["H", 0.3333, 0.0, 0.258], ["H", 0.1667, 0.1667, 0.258], ["H", 0.3333, 0.5, 0.258], ["H", 0.5, 0.8333, 0.258], ["H", 0.5, 0.3333, 0.258], ["H", 0.6667, 0.6667, 0.258], ["H", 0.8333, 0.0, 0.258], ["H", 0.6667, 0.1667, 0.258], ["H", 0.8333, 0.5, 0.258], ["H", 0.0, 0.8333, 0.258], ["H", 0.0, 0.3333, 0.258], ["La", 0.9798, 0.5044, 0.7347], ["O", 0.8283, 0.1822, 0.9649], ["O", 0.3363, 0.5166, 0.6875], ["O", 0.3136, 0.6638, 0.6359], ["O", 0.3504, 0.4843, 0.7978], ["O", 0.189, 0.2014, 0.6938], ["O", 0.9504, 0.7059, 0.7506], ["Tm", 0.1686, 0.3671, 0.8751], ["O", 0.0038, 0.9939, 0.9626], ["O", 0.0113, 0.8291, 0.8503], ["La", 0.8122, 0.3719, 0.9288], ["Tm", 0.0618, 0.0476, 0.8583], ["La", 0.6821, 0.9037, 0.7343], ["O", 0.8855, 0.0266, 0.7595], ["O", 0.7339, 0.1543, 0.8115], ["O", 0.4766, 0.9042, 0.7006], ["O", 0.1918, 0.8455, 0.9639], ["Tm", 0.0803, 0.0825, 0.7321], ["O", 0.4905, 0.3943, 0.7498], ["La", 0.3064, 0.2445, 0.7947], ["O", 0.5145, 0.0183, 0.8545], ["Tm", 0.9981, 0.157, 0.667], ["O", 0.3177, 0.783, 0.9112], ["O", 0.246, 0.0413, 0.7495], ["O", 0.7529, 0.5883, 0.8085], ["La", 0.7549, 0.3176, 0.6703], ["La", 0.7935, 0.6313, 0.8617], ["O", 0.2278, 0.6096, 0.7557], ["La", 0.5079, 0.7452, 0.6679], ["O", 0.4887, 0.4767, 0.9635], ["La", 0.9572, 0.1955, 0.7957], ["Tm", 0.7144, 0.5799, 0.739], ["O", 0.6998, 0.1273, 0.9067], ["O", 0.1672, 0.3332, 0.6384], ["O", 0.3328, 0.1484, 0.9652], ["O", 0.6717, 0.8461, 0.9626], ["O", 0.8484, 0.865, 0.9055], ["Tm", 0.5648, 0.6441, 0.8072], ["O", 0.6616, 0.366, 0.6336], ["La", 0.5149, 0.1987, 0.739], ["O", 0.0696, 0.0513, 0.8097], ["O", 0.5014, 0.2075, 0.8045], ["La", 0.0056, 0.8083, 0.9309], ["O", 0.7285, 0.3587, 0.854], ["La", 0.3429, 0.4873, 0.7383], ["Tm", 0.2082, 0.5586, 0.9337], ["O", 0.8089, 0.5342, 0.6983], ["O", 0.7427, 0.3825, 0.7547], ["O", 0.4176, 0.1746, 0.9096], ["Tm", 0.1469, 0.5257, 0.6679], ["O", 0.3332, 0.1676, 0.6363], ["O", 0.6152, 0.699, 0.7614], ["O", 0.699, 0.8192, 0.6363], ["O", 0.345, 0.4899, 0.9083], ["Tm", 0.7532, 0.3779, 0.8029], ["O", 0.2459, 0.8241, 0.7965], ["O", 0.4994, 0.5135, 0.6366], ["O", 0.6426, 0.2994, 0.9646], ["O", 0.1551, 0.6839, 0.6987], ["O", 0.9858, 0.4493, 0.7956], ["O", 0.1307, 0.165, 0.9026], ["O", 0.9756, 0.3412, 0.6928], ["La", 0.336, 0.9813, 0.6676], ["O", 0.5051, 0.9937, 0.6372], ["O", 0.0152, 0.5159, 0.9624], ["O", 0.6619, 0.6964, 0.7021], ["O", 0.9032, 0.9718, 0.6981], ["La", 0.629, 0.6599, 0.931], ["O", 0.1723, 0.3386, 0.9623], ["Tm", 0.7532, 0.1708, 0.8603], ["La", 0.4709, 0.2146, 0.862], ["O", 0.9792, 0.4931, 0.6367], ["O", 0.2288, 0.5622, 0.851], ["La", 0.0222, 0.8172, 0.7967], ["La", 0.2866, 0.8344, 0.7396], ["Tm", 0.2262, 0.6059, 0.8041], ["O", 0.47, 0.7775, 0.8156], ["O", 0.996, 0.9954, 0.6376], ["La", 0.4338, 0.7544, 0.8683], ["O", 0.5291, 0.9903, 0.759], ["O", 0.1476, 0.8289, 0.6371], ["O", 0.359, 0.6797, 0.9657], ["O", 0.4928, 0.226, 0.6893], ["La", 0.4378, 0.0072, 0.9361], ["Tm", 0.3773, 0.3378, 0.6675], ["La", 0.8579, 0.7631, 0.6718], ["O", 0.8258, 0.6732, 0.9639], ["La", 0.9025, 0.091, 0.9274], ["O", 0.2734, 0.2398, 0.8488], ["Tm", 0.3105, 0.2858, 0.934], ["Tm", 0.4948, 0.9885, 0.8055], ["O", 0.7959, 0.5734, 0.9102], ["O", 0.9586, 0.1773, 0.8532], ["O", 0.1541, 0.2729, 0.7579], ["O", 0.0263, 0.3833, 0.9065], ["O", 0.8349, 0.1705, 0.6382], ["O", 0.5965, 0.6625, 0.8563]]}, "definitions": "The barrier for holes is the channel's valence edge less the insulator's, and that for electrons is the insulator's conduction edge less the channel's. By our own rule, the glass's valence edge passes over one filled level for every 20 anions, which in oxides usually puts it 0.2 to 0.7 eV under the highest, and with nitrogen can put it further. Its conduction edge passes over up to as many empty levels that are spread over fewer than ten atoms.", "run_times": ["r²SCAN and HSE06 on the channel's crystal in our DFT code (8 atoms): 8 s on 16 vCPUs (Intel Xeon).", "melt, quench and vibrations of the glass with PET-MAD, 6 runs (95 atoms): 952 to 1,703 s each on 4 vCPUs (AMD EPYC, Intel Xeon).", "r²SCAN relaxation of the glass in our DFT code, 6 runs (95 atoms): 260 to 1,126 s each on 16 vCPUs (Intel Xeon).", "levels of the glass in our DFT code, once with HSE06 and twice with dielectric-dependent PBE0, 6 runs (95 atoms): 362 to 819 s each on 16 vCPUs (Intel Xeon).", "melt and quench of the insulator on the channel with PET-MAD, 10 runs (265 atoms): 527 to 1,507 s each on 16 vCPUs (AMD EPYC, Intel Xeon).", "r²SCAN relaxation of the stack in our DFT code, 10 runs (361 atoms): 283 to 789 s each on 16 vCPUs (Intel Xeon)."]}